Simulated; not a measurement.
{"formula": "CuAlS2", "space_group": "P-4m2", "property": "point defect", "of": {"defect": "Cu on Al's site"}, "method": {"name": "HSE06 supercell at one k-point, with the atoms held where r²SCAN left them after a search in PBEsol, and corrected for its size", "program": "VASP 6.6.1, with our DFT code for the band gap and the permittivities, and pydefect 0.10.1 for the correction"}, "notes": ["Charges from +2 to −4 were calculated, in a supercell of 48 atoms whose images lie 9.9 Å apart. There, at one mean-value k-point, away from Γ, VASP relaxed 21 defect structures with PBEsol, and then, with r²SCAN, the best at each charge that the defect held. A relaxation stops, often at its first step in the second functional, once it is predicted to gain under 4 meV more in the first or 8 meV in the second, and that gain is counted. One that runs out of steps may have up to 50 meV left. The size correction (after Kumagai and Oba) uses a static permittivity of 7.7 to 8.2 by axis.", "VASP then ran HSE06 on five of the defect's structures and on the perfect cell, with the atoms held. Those are the states that were stable in r²SCAN or might become so, with any other spin that lay lowest in PBEsol but that neither of the two could hold, and the hybrid hasn't tested any other charge. The valence-band top is the perfect cell's highest level, moved by r²SCAN's step from its k-point to the true top, and the gap of 2.8 eV is HSE06's by our DFT code.", "Where Cu has a partly filled d or f shell, its levels are less sure, since its structures and spins come from semilocal functionals, and a hybrid too can misplace such a shell.", "Each charge's spin was chosen at a k-point that splits degenerate levels, and in PBEsol unless another came close there, so a higher one may be the true one. Only the nearest neighbours are listed, so longer bonds may be left out.", "The remaining notes are on the crystal's structure and ground state.", "r²SCAN puts Cu's and Ag's filled d levels too high, so such a compound's gap is typically 0.6 to 1.1 eV too narrow, and can close."], "caution": "Some of these results are doubtful; see the notes after them.", "values": {"host_band_gap_eV": 2.76, "stable_charges": [0, -1, -2], "further_charges_may_be_stable": true, "transition_levels": [{"charges": "0/-1", "above_valence_band_eV": 0.22, "below_conduction_band_eV": 2.54}, {"charges": "-1/-2", "above_valence_band_eV": 1.24, "below_conduction_band_eV": 1.52}]}, "structure": {"cell": {"a": 3.709, "c": 5.326}, "sites": [["Cu", "1a", 0, 0, 0], ["Al", "1c", 0.5, 0.5, 0.5], ["S", "2g", 0, 0.5, 0.2529]], "relaxed_in": "r²SCAN", "starting_structure": "a calculated one from the Open Quantum Materials Database"}, "ground_state": {"method": "r²SCAN", "program": "our DFT code", "energy_above_hull_meV_per_atom": 13, "magnetic_order": "none"}, "notes_on_the_results": {"notes": ["A charge of +1 isn't counted, since its last carriers may belong to the host, and stay near the defect only in so small a cell. But it may be a real state of the defect.", "As the Fermi level rises through the gap, the defect's charge seems to go from +1 to 0, then −1, then −2. (+1/0) isn't settled, and came out 0.11 eV above the valence-band top and 2.64 eV below the conduction-band bottom. (0/−1) lies 0.22 eV above the valence-band top and 2.54 eV below the conduction-band bottom. (−1/−2) lies 1.24 eV above the valence-band top and 1.52 eV below the conduction-band bottom.", "Counting from the valence-band top, the study from r²SCAN's energies, in the same gap, has (0/−1) at 0.90 eV; (−1/−2) at 1.61 eV.", "At a charge of −2, it has 4 S at 2.30 Å, where Al had 4 S at 2.27 Å. At a charge of −1, with one unpaired electron and 44% of the atoms' spin on one Cu, it has 4 S at 2.30 Å, where Al had 4 S at 2.27 Å. At a charge of 0, it has 4 S at 2.28 Å, where Al had 4 S at 2.27 Å. At a charge of +1, with three unpaired electrons, it has 4 S at 2.28 Å, where Al had 4 S at 2.27 Å.", "HSE06 often makes so wide a gap too narrow, by a few tenths of an eV or, in the widest, by over 2 eV, so levels may lie further from one edge or both than is given, and one just inside the true gap may be missed.", "The remaining notes are on the crystal's structure and ground state.", "The crystal lies 13 meV per atom above another structure of this formula, a measured one (COD 9009930) in space group I-42d."], "on_the_method": {"known_error": "This sort of defect wasn't checked systematically, but donors' levels deeper than 0.1 eV were 0.3 eV from measured ones on average, and anion vacancies' 0.5 eV."}}, "run_times": {"this_property": ["Our DFT code, r²SCAN single point (4 atoms, 108 k-points): 5 s on 4 vCPUs (AMD EPYC).", "Our DFT code, HSE06 single point with band energies (4 atoms, 108 k-points, bands at 1 k-point): 11 s on 16 vCPUs (AMD EPYC).", "Our DFT code, r²SCAN single point with band energies (4 atoms, 256 k-points, bands at 4 k-points): 6 s on 4 vCPUs (AMD EPYC).", "Our DFT code, r²SCAN DFPT Γ-point phonons, permittivity and Born charges with their ground state (4 atoms, 192 k-points, further k-points of its own for the field's response): 41 s on 4 vCPUs (AMD EPYC).", "pydefect, finite-size charge corrections, 33 runs: 2 to 4 s each on 4 vCPUs, summing to 72 s.", "Its runs, timed or not, include those on the perfect crystal, and the semilocal search for the defect's structures."]}}